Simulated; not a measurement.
{"step": "Si3H8* → SiH3SiHSiH3* + H*", "covered_by": "Cl*, 14 in the cell, or 9.1 a nm²", "face": "NbSi₂(10-12)", "about": "Part of a network of reactions for the thermal atomic layer deposition of NbSi2 on itself. The slab was cut from the crystal at rev-vdW-DF2's lattice (a = 4.810, c = 6.607 Å), and is 7.6 Å thick, with its lowest 52% of atoms held and Si outermost. In rev-vdW-DF2 it had the lowest surface energy, by only 1 to 3%, of 24 endings of 6 low-index faces that aren't polar, each in its smallest cell, at chemical potentials midway between those of the film's equilibria with its two neighbouring solids. In rev-vdW-DF2's tests of this slab with Cl, CO and an adatom, a finer k-mesh than the energies' moved an energy of adsorption by up to 0.006 eV (0.5%), a wider cell (where the site was the same) by 0.01 eV (1.0%), and more held layers by 0.03 eV (2.5%), where the percentages are of those energies' mean size.", "method": "Plane-wave PAW DFT in our DFT code. rev-vdW-DF2 made the structures and vibrations, from starts that learned potentials proposed, and r²SCAN+rVV10, optB88-vdW and RPBE are single points on those structures. optB88-vdW is close kin to rev-vdW-DF2, so their agreement shows little. RPBE has no dispersion, so it binds large fragments too weakly, to the slab and to each other. A star marks what is adsorbed. Energies are electronic, with no zero-point energy unless they say so. PET-MAD ran with D3 dispersion. The slab is Nb27Si60, with its lowest 45 atoms held, in a cell of 1.53 nm² by 27.5 Å, with a dipole correction. Its k-mesh is 2×2 shifted for structures and 3×3 shifted for energies, which are extrapolated from a Gaussian smearing of 0.2 eV. Each energy had a search for lower electronic states. rev-vdW-DF2's also tested for a magnet, and the other methods have spin only where it found one. In a bond or a structure the slab's atoms are marked (s) and the layer's (l), and z is from the slab's highest atom under the layer alone. Atoms count as bonded within 1.22 times the sum of their covalent radii plus 0.1 Å, and hollows of different stacking aren't told apart. Wavenumbers are with the slab held still, so by the reduced mass the stretch of a bond to one of its atoms is too low, by up to about half where that atom is much the lighter. The layer is held still too, so the stretch of a heavy atom's bond to one of its light atoms can be several times too low. The layer's copies are spectators, and whatever the equation names is added to them. Every structure has that same count, which stay whole on the slab but are arranged anew, and its energy is taken against the layer alone, as its own search arranged it, which needn't be the lowest way. What is added can squeeze the spectators into the rest of a small cell, which can cost more than on a wide face at this coverage. Only a metal atom that is added, bare or in a complex, may bond to spectators, and not if one of its ligands is their like. Any other bond to one counts as another species, and so as another step. Whether such a layer would form, or last at a process's temperature, isn't tested here. Each reactant and product is at its lowest found, in a cell of its own with the whole layer. But Si3H8* was sought by landing the free molecule, so a lower form may lie behind a barrier. A path may pass through such a form, and the values still count from the given one.", "the_layer_alone_in_rev-vdW-DF2": {"copies_by_their_bonds": {"Cl to 1 Nb and 1 Si": 9, "Cl to 1 Si": 4, "Cl to 2 Nb": 1}, "it_rebuilds_the_face": "It moves atoms of the slab by up to about 1.6 Å."}, "search": "The learned potential PET-MAD began 18 scans and 40 guesses with the bonds half made, tried tops in 112 further arrangements of the spectators, and refined the lowest. DFT tried 2 of its lowest paths, and a lower one may exist. Moves between sites, of the spectators too, are taken to be faster than the step.", "known_errors": ["Against 15 barriers of small molecules on Ru, Rh, Ir and NiAl, derived from measurements (three are those of functionals that match molecular beams, one of them RPBE), the mean absolute error was 0.41 eV (46% of the mean size) in rev-vdW-DF2, 0.50 (55%) in r²SCAN+rVV10, 0.35 (39%) in optB88-vdW and 0.16 (18%) in RPBE. On average rev-vdW-DF2 put the 7 from the gas 0.56 eV (77%) too low, the 5 splittings on the surface 0.29 eV (31%) too low and the 3 recombinations 0.28 eV (22%) too high. In rev-vdW-DF2, 29 differences between them of over 0.2 eV (0.87 on average) were 58% off, and 86% had the right sign. So rev-vdW-DF2 missed our pass mark (0.2 eV and 25%, with differences under 50% off and 85% right in sign). RPBE met it. Trends between faces are barely tested. No measured case had a halogen, a precursor or a large ligand, or was on Mo or a silicide.", "That check is of clean faces. Among spectators only two values were checked, water's binding among O on Ru and CO's barrier to burning among O on Rh (with 0.44 of a layer, against the measured 0.5), and the mean absolute error was 0.18 eV (20% of the mean size) in rev-vdW-DF2, 0.33 (37%) in r²SCAN+rVV10, 0.18 (21%) in optB88-vdW and 0.27 (30%) in RPBE. These are too few for a pass.", "A lower arrangement may exist. A fragment that is no step's reactant has seldom had such a start.", "Of 161 random states and tops on covered faces, a search twice as long from another seed found one lower by over 0.1 eV for 29 (18%), by 1.12 eV at most, and only a higher one for 25. It found one for 1 of the 2 that had none.", "In 14 random cases with no spin in the narrower cells, VASP's r²SCAN+rVV10 gave the saddles' heights over their two ends within 0.008 eV of this program's on average (1.0% of their mean size), and 0.04 eV at worst."], "outcome": "The top is a saddle that was converged on DFT's forces, with a negative curvature along its mode. DFT relaxations from its two sides gave the structures before and after it. Those could stop at 0.05 eV/Å, so either may be a shelf and no true minimum.", "top_above_the_reactants_eV": {"covered": {"r²SCAN+rVV10": 2.15, "optB88-vdW": 2.41, "RPBE": 2.7}, "clean": {"rev-vdW-DF2": 0.19, "r²SCAN+rVV10": 0.13, "optB88-vdW": 0.23, "RPBE": 0.2}}, "top_above_the_free_molecule_eV": {"covered": {"r²SCAN+rVV10": 1.67, "optB88-vdW": 1.73, "RPBE": 3.05, "signs": "agree"}, "clean": {"rev-vdW-DF2": -1.33, "r²SCAN+rVV10": -1.47, "optB88-vdW": -0.89, "RPBE": 0.04}}, "top_above_the_products_eV": {"covered": {"r²SCAN+rVV10": 1.95, "optB88-vdW": 2.16, "RPBE": 1.98}, "clean": {"rev-vdW-DF2": 0.93, "r²SCAN+rVV10": 0.97, "optB88-vdW": 0.98, "RPBE": 1.1}}, "reaction_energy_eV": {"covered": {"r²SCAN+rVV10": 0.19, "optB88-vdW": 0.25, "RPBE": 0.72, "signs": "agree"}, "clean": {"rev-vdW-DF2": -0.73, "r²SCAN+rVV10": -0.85, "optB88-vdW": -0.75, "RPBE": -0.91}}, "rise_of_the_top_from_the_clean_face_eV": {"r²SCAN+rVV10": 3.13, "optB88-vdW": 2.62, "RPBE": 3.01, "signs": "agree"}, "rates": {"about": "By transition-state theory, at kT/h over the highest in free energy of the top and the two sides, with no tunnelling, diffusion or count of equivalent paths. Where two fragments meet, a constant is per site, and is to be multiplied by both coverages. The adsorbate's atoms vibrate harmonically on a rigid slab, with imaginary modes and those under 50 cm⁻¹ raised to that, which understates the entropy of what is loosely bound. They leave out the layer's own vibrations and the entropy of its arrangements.", "°C": [200, 300, 400], "forward": {"rev-vdW-DF2_zero_point_change_to_the_top_eV": -0.06, "rev-vdW-DF2_prefactor_over_the_top_at_300_°C_per_s": "3.2e+11", "log10_rate_constant_per_s": {"rev-vdW-DF2": [-10.6, -6.8, -4.0], "r²SCAN+rVV10": [-10.8, -6.9, -4.1], "optB88-vdW": [-13.5, -9.1, -6.1], "RPBE": [-16.7, -11.8, -8.3], "range": [6.1, 5.0, 4.3], "range_without_RPBE": [2.9, 2.3, 2.1]}}, "backward": {"rev-vdW-DF2_zero_point_change_to_the_top_eV": -0.06, "rev-vdW-DF2_prefactor_over_the_top_at_300_°C_per_s": "6.9e+12", "log10_rate_constant_per_s": {"rev-vdW-DF2": [-7.6, -4.0, -1.5], "r²SCAN+rVV10": [-7.4, -3.8, -1.3], "optB88-vdW": [-9.6, -5.6, -2.9], "RPBE": [-7.7, -4.1, -1.5], "range": [2.2, 1.8, 1.6], "range_without_RPBE": [2.2, 1.8, 1.6]}}, "from_the_gas": {"about": "Of an ideal gas that is trapped at every collision, and then either leaves or takes this step, on 15 sites a nm². It assumes a free way to where the path begins, which may be a ready hole in the layer, so the real chance may be orders of magnitude lower.", "collisions_per_site_and_s_at_10_Pa": [8400.0, 7600.0, 7000.0], "log10_chance_per_collision_if_the_way_in_is_free": {"rev-vdW-DF2": [-22.6, -19.5, -17.2], "r²SCAN+rVV10": [-23.0, -19.8, -17.5], "optB88-vdW": [-23.7, -20.3, -18.0], "RPBE": [-37.8, -32.0, -27.9], "range": [15.2, 12.5, 10.7], "range_without_RPBE": [1.1, 0.8, 0.8]}}}, "in_rev-vdW-DF2": {"apart": {"Si3H8*": "it lies clear of the slab", "H*": "H to 1 Nb and 1 Si", "SiH3SiHSiH3*": "Si to 1 Si"}, "along_the_path": {"before": {"eV_against_the_top_on_the_structures_mesh": -1.44, "parting_Si5–H7_Å": 1.51, "bonded": "it lies clear of the slab"}, "top": {"eV_against_the_top_on_the_structures_mesh": 0.0, "parting_Si5–H7_Å": 1.93, "bonded": "Si to 1 Si; H to 1 Si"}, "after": {"eV_against_the_top_on_the_structures_mesh": -1.03, "parting_Si5–H7_Å": 3.22, "bonded": "Si to 1 Si; H to 2 Nb and 1 Si"}}, "at_the_top": {"bonds_to_the_slab_Å": {"Si5–Si(s)": [2.64], "H7–Si(s)": [1.62]}, "own_bonds_Å": {"Si1–H2": 1.49, "Si1–H3": 1.5, "Si1–H4": 1.49, "Si1–Si5": 2.38, "Si5–H6": 1.49, "Si5–Si8": 2.37, "Si8–H9": 1.5, "Si8–H10": 1.49, "Si8–H11": 1.49}, "bader_charge_e": -0.26, "bader_charges_e": {"Si1": 1.96, "Si5": 0.74, "Si8": 2.02}, "work_function_eV": {"the_layer_alone": 5.21, "with_it": 5.01}, "wavenumbers_cm-1": "905i 41 63 87 118 132 143 177 220 261 383 393 419 479 490 544 578 627 701 825 849 904 915 922 928 1510 2122 2140 2151 2155 2162 2166 2198", "to_the_nearest_spectators_Å": ["H6–Cl(l) 2.57", "H11–Cl(l) 2.98", "Si8–Cl(l) 3.20"], "structure_Å": "Si1 0.00 0.00 3.23; H2 -0.33 1.44 3.01; H3 -0.44 -0.37 4.62; H4 1.47 -0.21 3.14; Si5 -1.29 -1.39 1.80; H6 -0.77 -2.77 2.02; H7 -0.31 -0.71 0.29; Si8 -3.20 -1.36 3.20; H9 -2.60 -2.00 4.41; H10 -3.61 0.03 3.57; H11 -4.38 -2.16 2.78; Si(s) -1.27 -1.37 -0.84; Cl(l) 0.79 -4.75 1.54; Cl(l) -7.16 -2.44 1.75; Cl(l) -4.89 0.02 0.86"}}, "notes": ["Si3H8* is bound differently on the clean face (Si to 2 Nb and 1 Si (×2); H to 1 Nb (×4); Si to 1 Si), so the two faces' values are of unlike states.", "In RPBE the reactant lies above the free molecule at this structure, so barriers and rates from that state mean little there."], "doubts": ["Some of these results are doubtful; see the notes after them."], "notes_on_the_results": {"doubts": ["Si3H8*, with the layer, moves an atom of the slab by about 1.56 Å, so it doesn't simply lie on the face as that was cut.", "In rev-vdW-DF2 2 of 6 starts of Si3H8* didn't stay as they were. The lowest of those became SiH3SiH2SiH2* + H*, 0.93 eV above the given state, which may be short-lived.", "On PET-MAD 25 of 112 starts of Si3H8* broke up, so it may split where it reaches the slab, as most of those starts put it in a ready hole in the layer. Its state is only the lowest that stayed whole.", "In rev-vdW-DF2 2 of 5 starts of Si3H8* on the clean face didn't stay as they were. The lowest of those became SiH3SiH2* + SiH2* + H*, 0.49 eV below the given state, which may be short-lived.", "On PET-MAD 33 of 112 starts of Si3H8* on the clean face broke up, so it may split as it lands. Its state is only the lowest that stayed whole.", "H*, with the layer, moves an atom of the slab by about 1.73 Å, so it doesn't simply lie on the face as that was cut.", "SiH3SiHSiH3*, with the layer, moves an atom of the slab by about 1.75 Å, so it doesn't simply lie on the face as that was cut.", "In rev-vdW-DF2 2 of 5 starts of SiH3SiHSiH3* on the clean face didn't stay as they were. The lowest of those became SiH3SiHSiH2* + H*, 0.54 eV below the given state, which may be short-lived.", "The top, with the layer, moves an atom of the slab by about 1.56 Å, so it doesn't simply lie on the face as that was cut."]}, "run_times": ["a search for a fragment's layers with the learned potential PET-MAD (107 atoms): 3,596 s on 16 vCPUs (AMD EPYC).", "anneals by molecular dynamics, and relaxations with a learned potential, and not DFT (101 atoms): 86 s on one shared H100.", "relaxations with a learned potential, and not DFT (101 atoms): 1 s on one shared H100.", "rev-vdW-DF2 relaxation of a slab in our DFT code, 5 runs (101 atoms): 80 to 148 s each on 16 vCPUs (AMD EPYC, Intel Xeon).", "rev-vdW-DF2 single point on a slab in our DFT code, with a search for lower electronic states, 4 runs (101 to 112 atoms): 29 to 909 s each on 16 vCPUs (AMD EPYC, Intel Xeon).", "a search for a fragment's poses with the learned potential PET-MAD (98 atoms): 1,390 s on 16 vCPUs (AMD EPYC).", "a search for a step's saddles with the learned potential PET-MAD, 2 runs (98 to 112 atoms): 2,469 to 3,250 s each on 16 vCPUs (AMD EPYC, Intel Xeon).", "a search for a fragment's poses among spectators with the learned potential PET-MAD (112 atoms): 2,535 s on 16 vCPUs (Intel Xeon).", "rev-vdW-DF2 search for a saddle and its ends in our DFT code, with the learned potential PET-MAD choosing the steps (112 atoms): 1,113 s on 16 vCPUs (Intel Xeon).", "r²SCAN+rVV10 single point on a slab in our DFT code, with a search for lower electronic states, 2 runs (101 to 112 atoms): 157 to 274 s each on 16 vCPUs (AMD EPYC, Intel Xeon).", "optB88-vdW single point on a slab in our DFT code, with a search for lower electronic states, 2 runs (101 to 112 atoms): 70 to 201 s each on 16 vCPUs (AMD EPYC, Intel Xeon).", "RPBE single point on a slab in our DFT code, with a search for lower electronic states, 2 runs (101 to 112 atoms): 46 to 60 s each on 16 vCPUs (AMD EPYC).", "rev-vdW-DF2 force constants of an adsorbate by finite differences in our DFT code, 2 runs (112 atoms): 437 to 471 s each on 16 vCPUs (AMD EPYC)."]}